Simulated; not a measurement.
{"fragment": "CH2NCH2", "formula": "C2H4N", "face": "Ir(111)", "about": "Part of a network of reactions for the thermal atomic layer deposition of Ir on itself. The slab was cut from the crystal at rev-vdW-DF2's lattice (a = 3.859 Å), and is 11.1 Å thick, with its lowest 67% of atoms held. In rev-vdW-DF2's tests of this slab with Cl, CO and an adatom, a finer k-mesh than the energies' moved an energy of adsorption by up to 0.02 eV (1.0%), a wider cell (where the site was the same) by 0.05 eV (2.3%), and more held layers by 0.06 eV (2.9%), where the percentages are of those energies' mean size.", "method": "Plane-wave PAW DFT. rev-vdW-DF2 made the structures and vibrations, from starts that learned potentials proposed, and r²SCAN+rVV10, optB88-vdW and RPBE are single points on those structures. optB88-vdW is close kin to rev-vdW-DF2, so their agreement shows little, and RPBE has no dispersion, so it binds large fragments too weakly. A star marks what is adsorbed. Each fragment is alone in its cell on a clean face, where a film that grows is crowded and rough. Energies are electronic, with no zero-point energy unless they say so. The slab is Ir96, with its lowest 64 atoms held, in a cell of 1.03 nm² by 27.5 Å, with a dipole correction. Its k-mesh is 2×2 shifted for structures and 3×3 shifted for energies, which are extrapolated from a Gaussian smearing of 0.2 eV. Each energy had a search for lower electronic states. rev-vdW-DF2's also tested for a magnet, and the other methods have spin only where it found one. Free molecules and solids were relaxed in rev-vdW-DF2 too, in cells and meshes of their own, and each method has one cutoff for them and the slab. Atoms count as bonded within 1.22 times the sum of their covalent radii plus 0.1 Å, and hollows of different stacking aren't told apart. Wavenumbers are with the slab held still, so by the reduced mass the stretch of a bond to one of its atoms is too low, by up to about half where that atom is much the lighter.", "search": "The learned potential PET-MAD relaxed 112 starts, which were made by docking it at random sites. It then tried 64 changes to the lowest. Another learned potential relaxed 144 more starts. DFT relaxed 4 of the proposed structures.", "known_errors": ["Against 9 binding energies of H, O and small molecules on Ru, Rh and Ir, derived from measurements, the mean absolute error was 0.33 eV (29% of the mean size) in rev-vdW-DF2, 0.49 (43%) in r²SCAN+rVV10, 0.33 (29%) in optB88-vdW and 0.29 (25%) in RPBE. In rev-vdW-DF2, all of them were too strong. RPBE's error is mostly that of NH₃ and two alkanes, which it binds too weakly or not at all. In rev-vdW-DF2, 7 differences between them of over 0.2 eV (0.61 on average) were 25% off, and 100% had the right sign. So rev-vdW-DF2 missed our pass mark (0.2 eV and 25%, with differences under 50% off and 85% right in sign). Trends between faces are barely tested. No measured case had a halogen, a precursor or a large ligand, or was on Mo or a compound.", "A random 75 early fragments were searched again, about three times as hard and from another seed. In rev-vdW-DF2 that found a state over 0.1 eV lower (3% of a mean formation energy) in 6 of them, by at most 0.8 eV. The larger ones among them had had about 50 to 65 starts on PET-MAD, where later ones have 112."], "first_starts_that_became_something_else_on_PET-MAD": {"cyclo[CH2CH2N]*": 2}, "formation_energy_eV": {"reaction": "2 CH4(g) + NH3(g) → CH2NCH2* + 3.5 H2(g)", "rev-vdW-DF2": 1.81, "r²SCAN+rVV10": 1.94, "optB88-vdW": 1.85, "RPBE": 3.16, "range": "1.35 eV, 62% of their mean size (0.13 eV without RPBE)", "signs": "agree"}, "in_rev-vdW-DF2": {"bonded": "C to 1 Ir (×2); N to 1 Ir", "bonds_to_the_slab_Å": {"C1–Ir(s)": [2.14], "N4–Ir(s)": [2.09], "C5–Ir(s)": [2.14]}, "own_bonds_Å": {"C1–H2": 1.1, "C1–H3": 1.1, "C1–N4": 1.41, "N4–C5": 1.41, "C5–H6": 1.1, "C5–H7": 1.1}, "bader_charge_e": -0.21, "bader_charges_e": {"C1": 0.26, "H2": 0.06, "H3": 0.05, "N4": -0.96, "C5": 0.26, "H6": 0.05, "H7": 0.06}, "work_function_eV": {"clean": 5.75, "with_it": 4.99}, "d_band_centre_of_the_bonded_atoms_when_clean_eV": -2.13, "largest_move_of_a_slab_atom_Å": 0.13, "wavenumbers_cm-1": "90 166 229 315 409 435 557 714 743 911 923 1033 1064 1190 1223 1404 1433 2954 2957 3040 3043", "poses_and_their_eV_above_it_on_the_structures_mesh": [["C to 1 Ir (×2); N to 1 Ir", 0.0], ["C to 1 Ir (×2); N to 2 Ir", 0.07], ["N to 1 Ir; C to 1 Ir", 0.07]], "structure_Å": "C1 0.00 0.00 2.12; H2 0.99 -0.37 2.39; H3 -0.80 -0.34 2.78; N4 -0.01 1.38 1.85; C5 -1.21 2.07 2.12; H6 -1.90 1.54 2.78; H7 -1.04 3.12 2.39; Ir(s) -0.37 -0.47 0.06; Ir(s) 1.02 1.98 0.12; Ir(s) -1.80 2.00 0.06"}, "run_times": ["a search for a fragment's poses with the learned potential PET-MAD (103 atoms): 498 s on 16 vCPUs (AMD EPYC).", "relaxations with a learned potential, and not DFT (103 atoms): 22 s on one shared H100.", "rev-vdW-DF2 relaxation of a slab, 5 runs (96 to 103 atoms): 58 to 270 s each on 16 vCPUs (AMD EPYC).", "rev-vdW-DF2 single point on a slab, with a search for lower electronic states, 4 runs (96 to 103 atoms): 30 to 719 s each on 16 vCPUs (AMD EPYC).", "r²SCAN+rVV10 single point on a slab, with a search for lower electronic states, 2 runs (96 to 103 atoms): 206 to 352 s each on 16 vCPUs (AMD EPYC).", "optB88-vdW single point on a slab, with a search for lower electronic states, 2 runs (96 to 103 atoms): 52 to 99 s each on 16 vCPUs (AMD EPYC).", "RPBE single point on a slab, with a search for lower electronic states, 2 runs (96 to 103 atoms): 39 to 105 s each on 16 vCPUs (AMD EPYC).", "rev-vdW-DF2 force constants of an adsorbate by finite differences in the DFT code, 2 runs (103 atoms): 637 to 904 s each on 16 vCPUs (AMD EPYC)."]}